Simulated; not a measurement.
{"formula": "Sc2O3", "space_group": "C2/m", "property": "point defect", "of": {"defect": "Al on Sc's site", "site": ["Sc", "4i", 0.4689, 0, 0.184]}, "method": {"name": "HSE06 supercell at one k-point, with the atoms held where r²SCAN left them after a search in PBEsol, and corrected for its size", "program": "VASP 6.6.1, with our DFT code for the band gap and the permittivities, and pydefect 0.10.1 for the correction", "known_error": "This sort of defect wasn't checked systematically, but donors' levels deeper than 0.1 eV were 0.3 eV from measured ones on average, and anion vacancies' 0.5 eV; it binds localised holes less deeply than our study in r²SCAN, by up to 2 eV in the widest gaps."}, "notes": ["An electron that might trap itself beside it wasn't sought. This Al has no valence electron left to give once the defect's charge is 0, so at +2 the further holes are on the host's atoms. Only the nearest neighbours are listed, so longer bonds may be left out.", "The remaining notes are on the crystal's structure and ground state.", "The gap in r²SCAN is typically 20 to 30% too narrow, by our tests."], "caution": "Some of these results are doubtful; see the notes after them.", "structure": {"cell": {"a": 13.244, "b": 3.192, "c": 7.995, "beta": 100.61}, "sites": [["Sc", "4i", 0.1358, 0, 0.4867], ["Sc", "4i", 0.1917, 0, 0.1365], ["Sc", "4i", 0.4689, 0, 0.184], ["O", "2a", 0, 0, 0], ["O", "4i", 0.033, 0, 0.6586], ["O", "4i", 0.2907, 0, 0.3785], ["O", "4i", 0.3263, 0, 0.0349], ["O", "4i", 0.3741, 0, 0.7206]], "relaxed_in": "r²SCAN", "starting_structure": "a calculated one from the Open Quantum Materials Database"}, "values": {"host_band_gap_eV": 5.23, "stable_charges": [2, 0], "further_charges_may_be_stable": true, "transition_levels": [{"charges": "+2/0", "above_valence_band_eV": 0.47, "below_conduction_band_eV": 4.76}]}, "ground_state": {"method": "r²SCAN", "program": "our DFT code", "energy_above_hull_meV_per_atom": 66, "magnetic_order": "none"}, "notes_on_the_results": {"notes": ["Charges from +2 to −2 were calculated, in a supercell of 75 atoms whose images lie 9.5 Å apart. There, at one mean-value k-point, away from Γ, VASP relaxed 18 defect structures with PBEsol, and then, with r²SCAN, the best at each charge that the defect held. A relaxation stops, often at its first step in the second functional, once it is predicted to gain under 4 meV more in the first or 8 meV in the second, and that gain is counted. One that runs out of steps may have up to 50 meV left. The size correction (after Kumagai and Oba) uses a static permittivity of 22 to 26 by axis. Of three sites it is on the one that is lowest at a charge of 0, by 0.84 and 0.91 eV in PBEsol. Its other charges were started only there, and on another site its levels may differ.", "VASP then ran HSE06 on three of the defect's structures and on the perfect cell, with the atoms held. Those are the states that were stable in r²SCAN or might become so, and the hybrid hasn't tested any other charge. The valence-band top is the perfect cell's highest level, moved by r²SCAN's step from its k-point to the true top, and the gap of 5.2 eV is HSE06's by our DFT code.", "As the Fermi level rises through the gap, the defect's charge goes from +2 to 0. (+2/0) lies 0.47 eV above the valence-band top and 4.76 eV below the conduction-band bottom. It takes more than one electron at once, but there the charge +1 lies 0.02 eV higher, so near that a negative U isn't shown. No negative state was found to be stable in the gap.", "Counting from the valence-band top, the study from r²SCAN's energies, in the same gap, has (+1/0) at 0.67 eV. That study's energy at a charge of +1 isn't plain r²SCAN's, whose self-interaction tends to spread a carrier. The trapped hole's energy is taken from its orbital, as calculated in the same structure without that carrier.", "At a charge of 0, it has 6 O at 1.87 to 2.19 Å, where Sc had 6 O at 2.04 to 2.26 Å. At a charge of +2, it has 5 O at 1.76 to 1.95 Å, where Sc had 6 O at 2.04 to 2.26 Å (of which 1 O is now 2.55 Å away), and lies 0.4 Å off the site, and two O have formed a bond of 1.55 Å.", "At a charge of +2, HSE06 leaves a force of 0.9 eV/Å, net of any in the perfect cell, on an atom, so that state might gain up to some tenths of an eV by relaxing. With self-interaction taken out, the study in r²SCAN traps a hole 0.67 eV from the valence-band top, at a charge of +1. Methods can differ by half an eV or more on such a carrier, even on one structure.", "In the study in r²SCAN, the last hole at a charge of +2 is bound hardly more deeply, if at all, than one that traps itself in the perfect crystal, which gains 0.45 eV with its self-interaction avoided. So it may belong or pass to the host, and that charge may not be stable. HSE06 often makes so wide a gap too narrow, by a few tenths of an eV or, in the widest, by over 2 eV, so levels may lie further from one edge or both than is given, and one just inside the true gap may be missed.", "The remaining notes are on the crystal's structure and ground state.", "The crystal lies 66 meV per atom above another structure of this formula, a measured one (COD 4501808) in space group Ia-3."]}, "run_times": {"this_property": ["Our DFT code, r²SCAN single point (15 atoms, 60 k-points): 5 s on 4 vCPUs (Intel Xeon 6975P-C).", "Our DFT code, HSE06 single point with band energies (15 atoms, 36 k-points, bands at 4 k-points): 59 s on 16 vCPUs (AMD EPYC).", "Our DFT code, r²SCAN single point with band energies (15 atoms, 144 k-points, bands at 4 k-points): 13 s on 4 vCPUs (Intel Xeon 6975P-C).", "Our DFT code, r²SCAN DFPT Γ-point phonons, permittivity and Born charges with their ground state (15 atoms, 60 k-points, further k-points of its own for the field's response): 23 s on 16 vCPUs (AMD EPYC).", "pydefect, finite-size charge corrections, 22 runs: 2 to 4 s each on 4 vCPUs, summing to 51 s.", "Its runs, timed or not, include those on the perfect crystal, and the semilocal search for the defect's structures."]}}